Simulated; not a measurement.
{"material": "amorphous La₆₀Ti₂₅Zr₁₀Ta₅ oxide", "nominal_atomic_percent": {"La": 22.02, "O": 63.3, "Ta": 1.83, "Ti": 9.17, "Zr": 3.67}, "how_its_cells_were_made": "The learned potential PET-MAD-S 1.6 cooled 6 melts of about 100 atoms (starting temperature 3500 to 4100 K) at 76 to 90 K/ps, with its pressure corrected to DFT's, to 45% of their starting temperature, and then to 300 K in a few ps. VASP, in r²SCAN+rVV10 without spin, then relaxed each glass's atoms and volume at 0 K. Springs kept the hot anions from pairing. So fast a quench leaves more disorder than a real glass has, and the composition may really crystallise or unmix.", "cell": "Number 5 of 6. One cell's values scatter about the glass's.", "atoms_in_the_cell": {"La": 22, "O": 64, "Ta": 2, "Ti": 9, "Zr": 4}, "structure": {"method": "A learned potential's quench, last relaxed in r²SCAN+rVV10 by our DFT code.", "cubic_cell_side_angstrom": 11.494, "positions_angstrom": {"La": [[7.25, 3.33, 5.9], [5.29, 9.19, 6.97], [1.49, 3.07, 5.17], [2.35, 9.86, 9.47], [4.23, 5.44, 6.78], [10.02, 4.26, 8.52], [5.47, 7.08, 10.04], [4.31, 0.24, 3.85], [8.96, 1.57, 10.97], [9.57, 9.04, 9.88], [6.1, 6.88, 3.77], [4.07, 4.88, 0.8], [1.43, 10.88, 6.09], [5.9, 10.88, 10.43], [3.91, 1.43, 7.95], [8.19, 4.7, 1.14], [2.25, 7.28, 4.34], [10.3, 1.0, 3.04], [2.96, 1.32, 0.54], [9.93, 9.1, 6.38], [0.82, 6.67, 0.11], [10.17, 8.4, 2.73]], "O": [[7.59, 8.17, 5.38], [9.47, 10.1, 4.25], [6.42, 5.48, 5.62], [8.7, 5.91, 3.29], [0.7, 5.19, 9.3], [2.53, 9.74, 0.53], [3.02, 3.2, 10.48], [5.84, 4.71, 2.67], [5.43, 9.03, 0.87], [1.08, 7.91, 2.08], [3.74, 0.28, 10.12], [4.3, 7.45, 5.39], [5.56, 2.31, 4.5], [3.47, 4.5, 4.6], [10.48, 0.0, 7.3], [11.22, 10.83, 10.1], [3.37, 7.11, 11.46], [5.08, 0.5, 1.34], [2.36, 0.3, 2.58], [3.35, 10.34, 7.22], [4.58, 9.08, 9.38], [3.97, 6.82, 2.46], [7.74, 11.24, 0.64], [3.49, 5.68, 9.09], [5.63, 10.04, 4.76], [3.42, 9.31, 3.04], [8.51, 1.97, 7.47], [5.96, 0.02, 7.96], [10.12, 2.75, 1.34], [2.64, 3.51, 7.57], [9.09, 2.16, 4.81], [8.41, 11.1, 9.3], [7.91, 10.76, 6.25], [1.85, 6.27, 6.5], [6.83, 6.73, 0.88], [11.47, 4.83, 3.91], [10.48, 5.54, 1.06], [11.1, 3.04, 6.76], [7.27, 0.17, 3.45], [0.61, 8.93, 7.31], [0.75, 2.43, 2.98], [8.51, 3.78, 10.38], [1.58, 0.55, 8.37], [3.84, 2.88, 2.19], [2.98, 1.22, 5.58], [10.56, 7.33, 4.85], [1.71, 4.68, 1.02], [7.54, 8.85, 2.76], [11.47, 1.01, 5.08], [6.75, 1.81, 9.95], [10.8, 2.17, 9.57], [10.27, 6.65, 7.81], [9.27, 8.26, 0.57], [0.68, 8.02, 9.78], [8.33, 8.33, 7.95], [7.23, 8.78, 10.53], [9.06, 5.06, 6.04], [5.64, 3.29, 7.83], [7.69, 4.95, 8.27], [5.88, 7.0, 7.79], [11.06, 10.55, 1.94], [5.84, 4.59, 10.66], [7.48, 2.4, 1.4], [1.01, 9.46, 4.3]], "Ta": [[7.51, 9.99, 4.39], [3.76, 8.43, 1.36]], "Ti": [[6.71, 3.58, 9.44], [9.94, 5.66, 4.56], [11.36, 0.6, 8.87], [10.14, 1.65, 6.2], [7.42, 8.41, 0.83], [4.72, 3.61, 3.58], [6.83, 0.8, 1.77], [7.74, 0.28, 7.79], [2.37, 4.29, 9.19]], "Zr": [[7.74, 6.57, 7.05], [0.69, 6.98, 7.97], [0.09, 4.01, 1.98], [1.44, 10.05, 2.38]]}}, "density": {"method": "The volume that VASP's r²SCAN+rVV10 gave after the learned potential's quench.", "known_error": "It was 4% from the measured density (root mean square) in 45 oxide glasses and dense films.", "g_per_cm3": 5.73}, "thermal_conductivity": {"method": "Calculated by the harmonic theory of Allen and Feldman, in r²SCAN+rVV10 without spin, by our plane-wave PAW DFT code. That relaxed the cell's atoms again at its volume, to 0.003 eV/Å, and found its force constants by perturbation theory, at 500 eV and Γ. They were interpolated to 4×4×4 wavevectors, with the long-ranged forces of the Born charges. A mode's diffusivity sums its couplings to the others by the heat flux, and we gave that sum's delta function a Gaussian's standard deviation of 0.92 meV, which is four spacings of the lower half of the modes. The modes have Bose–Einstein statistics, and the structure is frozen at every temperature. Anharmonicity, the long free paths of sound waves, any electrons' heat and a film's interfaces are left out.", "known_error": "It usually reads low, and it failed its check on films. For about 55 bulk oxide glasses at room temperature, it gave a median 0.8 of the measured value, and 0.65 to 1.1 for eight in ten. About a quarter of those were measured as diffusivities, which we multiplied by our own heat capacities. For 19 oxide and nitride films the median was 0.8 too, but that range was 0.5 to 1.6, and it predicted the changes between one laboratory's films no better than assuming none. In–Zn and In–Ga–Zn oxides read 0.45 to 0.75, and no oxide of Hf or Zr could be checked. Other temperatures are nearly unchecked, and the cold values can be much lower still, as Si₃N₄'s was at 100 K.", "at_300_k_w_per_m_k": 0.744, "along_x_y_and_z_at_300_k_w_per_m_k": [0.717, 0.748, 0.769], "by_temperature_w_per_m_k": {"100 K": 0.412, "150 K": 0.545, "200 K": 0.637, "250 K": 0.7, "300 K": 0.744, "400 K": 0.799, "500 K": 0.829, "600 K": 0.847}}, "dielectric_response": {"method": "Perturbation theory in r²SCAN+rVV10 by our DFT code, on a shifted 2×2×2 mesh, with the ions' part from the harmonic modes at Γ. One soft mode can dominate that part in a cell.", "known_error": "These weren't themselves checked against measurements. In 356 oxide cells both constants were a median 2% above those of a method in VASP, whose static constant erred by about 25% against measured oxides. That one was 1.6 to 1.8 times too high for five of nine films with much La or Zr, and only 0.4 to 0.6 of the four highest measured constants, those of Nb₂O₅, SrTa₂O₆, LaLuO₃ and a bismuth borate.", "electronic_dielectric_constant": 4.28, "static_dielectric_constant": 22.3, "mean_born_charges_e": {"La": 4.22, "O": -2.49, "Ta": 5.93, "Ti": 3.96, "Zr": 4.74}}, "run_times": ["r²SCAN+rVV10 relaxation, perturbation theory with a field and Allen–Feldman sums in our DFT code (101 atoms): 579 s on 16 vCPUs (AMD EPYC)."]}